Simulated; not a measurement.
{"step": "ZrF4* + SiCl3* → ZrF3* + SiCl3F*", "face": "ZrSi₂(021)", "about": "Part of a network of reactions for the thermal atomic layer deposition of ZrSi2 on itself. The slab was cut from the crystal at rev-vdW-DF2's lattice (a = 3.698, b = 14.789, c = 3.674 Å), and is 8.9 Å thick, with its lowest 56% of atoms held and Si outermost. In rev-vdW-DF2 it had the lowest surface energy, by only 2.8%, of 36 endings of 9 low-index faces that aren't polar, each in its smallest cell, at chemical potentials midway between those of the film's equilibria with its two neighbouring solids. In rev-vdW-DF2's tests of this slab with Cl, CO and an adatom, a finer k-mesh than the energies' moved an energy of adsorption by up to 0.02 eV (1.3%), a wider cell (where the site was the same) by 0.03 eV (2.3%), and more held layers by 0.10 eV (7.1%), where the percentages are of those energies' mean size. By rev-vdW-DF2's static energies this ending would take up more Si even at the film's Si-poor limit, so a lone fragment here binds to a face that would probably be partly covered.", "method": "Plane-wave PAW DFT in our DFT code. rev-vdW-DF2 made the structures and vibrations, from starts that learned potentials proposed, and r²SCAN+rVV10, optB88-vdW and RPBE are single points on those structures. optB88-vdW is close kin to rev-vdW-DF2, so their agreement shows little, and RPBE has no dispersion, so it binds large fragments too weakly. A star marks what is adsorbed. Each fragment is alone in its cell on a clean face, where a film that grows is crowded and rough. Energies are electronic, with no zero-point energy unless they say so. The slab is Zr18Si36, with its lowest 30 atoms held, in a cell of 0.92 nm² by 25 Å, with a dipole correction. Its k-mesh is 2×2 shifted for structures and 3×3 for energies, which are extrapolated from a Gaussian smearing of 0.2 eV. Each energy had a search for lower electronic states. rev-vdW-DF2's also tested for a magnet, and the other methods have spin only where it found one. Wavenumbers are with the slab held still, so by the reduced mass the stretch of a bond to one of its atoms is too low, by up to about half where that atom is much the lighter. Reactants and products are each at their lowest found, and apart, from runs that aren't among those timed here. For a metal complex that any cycle doses, a whole silane, H2, O2, O3 and N2O, that is only among the forms in which it lands from the gas. Atoms count as bonded within 1.22 times the sum of their covalent radii plus 0.1 Å, and hollows of different stacking aren't told apart.", "search": "The learned potential PET-MAD began 18 scans and 40 guesses with the bonds half made, and refined the lowest, which it also tried at 24 other places. Another learned potential climbed from 32 copies of the lowest tops. DFT tried 3 of the lowest paths, and a lower one may exist. Moves between sites and conformers are taken to be faster than the step. One calculator jumped between all these structures, which is the likely cause of any warning on its trajectory's energy.", "known_errors": ["Against 15 barriers of small molecules on Ru, Rh, Ir and NiAl, derived from measurements (three are those of functionals that match molecular beams, one of them RPBE), the mean absolute error was 0.41 eV (46% of the mean size) in rev-vdW-DF2, 0.50 (55%) in r²SCAN+rVV10, 0.35 (39%) in optB88-vdW and 0.16 (18%) in RPBE. On average rev-vdW-DF2 put the 7 from the gas 0.56 eV (77%) too low, the 5 splittings on the surface 0.29 eV (31%) too low and the 3 recombinations 0.28 eV (22%) too high. In rev-vdW-DF2, 29 differences between them of over 0.2 eV (0.87 on average) were 58% off, and 86% had the right sign. So rev-vdW-DF2 missed our pass mark (0.2 eV and 25%, with differences under 50% off and 85% right in sign). RPBE met it. Trends between faces are barely tested. No measured case had a halogen, a precursor or a large ligand, or was on Mo or a silicide.", "In all 26 whole reactions that were checked against tabulated enthalpies (of metal halides, carbonyls and RuO₄), all four methods put the way from the gaseous precursor to the film too far uphill, by a mean 1.6 to 1.9 eV a molecule (47% to 57% of the mean size). Their spread doesn't show this error, and how it's shared among the steps is unknown.", "A random 162 steps were searched again on PET-MAD alone, about three times as hard and from another seed. In rev-vdW-DF2 its top was over 0.1 eV lower (about 14% of a typical barrier) in 24, and that much higher in 11. Only 10 of the lower ones were converged saddles that lead to the products, and those were at most 0.5 eV lower.", "As a test of the program alone, VASP made r²SCAN+rVV10 single points on the same structures for 1099 steps of smaller fragments without spin. Its barriers differed from our DFT code's by a mean 0.004 eV (0.6% of their mean size), and by at most 0.03."], "outcome": "The top is a saddle that was converged on DFT's forces, with a negative curvature along its mode. DFT relaxations from its two sides gave the structures before and after it. Those could stop at 0.05 eV/Å, so either may be a shelf and no true minimum.", "top_above_the_reactants_eV": {"rev-vdW-DF2": 1.14, "r²SCAN+rVV10": 1.28, "optB88-vdW": 1.16, "RPBE": 1.17, "range": "0.14 eV, 12% of their mean size (0.14 eV without RPBE)"}, "reaction_energy_eV": {"rev-vdW-DF2": 0.84, "r²SCAN+rVV10": 0.85, "optB88-vdW": 0.84, "RPBE": 0.22, "range": "0.63 eV, 92% of their mean size (0.01 eV without RPBE)", "signs": "agree"}, "rates": {"about": "By transition-state theory, at kT/h over the highest in free energy of the top and the two sides, with no tunnelling, diffusion or count of equivalent paths. Where two fragments meet, a constant is per site, and is to be multiplied by both coverages. The adsorbate's atoms vibrate harmonically on a rigid slab, with imaginary modes and those under 50 cm⁻¹ raised to that, which understates the entropy of what is loosely bound.", "°C": [200, 300, 400], "forward": {"rev-vdW-DF2_zero_point_change_to_the_top_eV": -0.04, "rev-vdW-DF2_prefactor_over_the_top_at_300_°C_per_s": "1.4e+13", "log10_rate_constant_per_s": {"rev-vdW-DF2": [1.3, 3.4, 4.9], "r²SCAN+rVV10": [-0.1, 2.3, 3.9], "optB88-vdW": [1.2, 3.3, 4.8], "RPBE": [1.0, 3.2, 4.7], "range": [1.4, 1.1, 1.0], "range_without_RPBE": [1.4, 1.1, 1.0]}}, "backward": {"rev-vdW-DF2_zero_point_change_to_the_top_eV": -0.06, "rev-vdW-DF2_prefactor_over_the_top_at_300_°C_per_s": "2.2e+12", "log10_rate_constant_per_s": {"rev-vdW-DF2": [9.8, 10.3, 10.6], "r²SCAN+rVV10": [8.4, 9.2, 9.7], "optB88-vdW": [9.6, 10.1, 10.5], "RPBE": [2.8, 4.5, 5.7], "range": [7.0, 5.8, 4.9], "range_without_RPBE": [1.4, 1.1, 0.9]}}}, "in_rev-vdW-DF2": {"apart": {"ZrF4*": "Zr to 3 Si and 3 Zr; F to 1 Zr (×3)", "SiCl3*": "Si to 1 Si; Cl to 1 Zr", "ZrF3*": "Zr to 3 Si and 3 Zr; F to 1 Zr (×2)", "SiCl3F*": "no bond to the slab"}, "along_the_path": {"before": {"eV_against_the_top_on_the_structures_mesh": -0.88, "parting_Zr1–F5_Å": 2.23, "forming_F5–Si7_Å": 3.96, "bonded": "Zr to 3 Si and 2 Zr; F to 1 Zr (×2); F to 1 Si; Si to 1 Si; Cl to 1 Zr"}, "top": {"eV_against_the_top_on_the_structures_mesh": 0.0, "parting_Zr1–F5_Å": 3.2, "forming_F5–Si7_Å": 2.09, "bonded": "Zr to 3 Si and 2 Zr; F to 1 Zr (×2); F to 1 Si; Cl to 1 Zr; Si to 1 Si"}, "after": {"eV_against_the_top_on_the_structures_mesh": -1.06, "parting_Zr1–F5_Å": 3.45, "forming_F5–Si7_Å": 1.61, "bonded": "Zr to 3 Si and 2 Zr; F to 1 Zr (×2); Cl to 1 Si and 1 Zr; Si to 1 Si; Cl to 1 Zr"}}, "at_the_top": {"bonds_to_the_slab_Å": {"Zr1–Si(s)": [2.74, 2.8, 3.35], "Zr1–Zr(s)": [3.39, 3.42], "F3–Zr(s)": [2.35], "F4–Zr(s)": [2.36], "F5–Si(s)": [1.89], "Cl6–Zr(s)": [2.86], "Si7–Si(s)": [2.31]}, "own_bonds_Å": {"Zr1–F2": 1.9, "Zr1–F3": 2.03, "Zr1–F4": 2.02, "F5–Si7": 2.09, "Cl6–Si7": 2.4, "Si7–Cl8": 2.06, "Si7–Cl9": 2.07}, "bader_charge_e": -1.15, "bader_charges_e": {"Zr1": 2.23, "F2": -0.66, "F3": -0.75, "F4": -0.75, "F5": -0.88, "Cl6": -0.66, "Si7": 1.74, "Cl8": -0.72, "Cl9": -0.7}, "work_function_eV": {"clean": 4.95, "with_it": 5.22}, "d_band_centre_of_the_bonded_atoms_when_clean_eV": 1.3, "largest_move_of_a_slab_atom_Å": 0.3, "wavenumbers_cm-1": "224i 35 63 65 75 76 85 92 113 116 126 138 141 160 172 180 190 206 209 238 257 327 460 468 523 536 641", "structure_Å": "Zr1 0.00 0.00 1.33; F2 0.97 -0.61 2.84; F3 -1.99 -0.41 1.35; F4 -0.37 1.99 1.37; F5 -0.79 -3.10 1.17; Cl6 -2.34 -7.24 1.48; Si7 -1.71 -4.93 1.58; Cl8 -3.17 -4.13 2.80; Cl9 -0.05 -5.34 2.75; Si(s) 0.13 -0.09 -2.02; Zr(s) -2.48 -0.58 -0.95; Zr(s) -0.43 2.48 -0.94; Si(s) 1.83 0.84 -0.54; Si(s) -0.18 -2.21 -0.38; Zr(s) -1.64 -7.85 -1.22; Si(s) -2.20 -5.11 -0.68"}}, "notes": ["SiCl3F* is taken as it lands from the gas, with no full bond from its Si to the slab. A form with one may be much lower, and may be the one in which it lands on another face.", "Past the top further bonds part, to give ZrF3* + SiCl2F* + Cl*, so the path doesn't end at the equation's products, and any backward rate follows only from detailed balance."], "run_times": ["a search for a fragment's poses with the learned potential PET-MAD (59 atoms): 608 s on 16 vCPUs (Intel Xeon).", "a search for a step's saddles with the learned potential PET-MAD (63 atoms): 2,066 s on 16 vCPUs (Intel Xeon).", "rev-vdW-DF2 search for a saddle and its ends in our DFT code, with the learned potential PET-MAD choosing the steps, 2 runs (63 atoms): 311 to 565 s each on 16 vCPUs (AMD EPYC).", "rev-vdW-DF2 relaxation of a slab in our DFT code (54 atoms): 18 s on 16 vCPUs (AMD EPYC).", "rev-vdW-DF2 single point on a slab in our DFT code, with a search for lower electronic states, 3 runs (54 to 63 atoms): 11 to 342 s each on 16 vCPUs (AMD EPYC, Intel Xeon).", "r²SCAN+rVV10 single point on a slab in our DFT code, with a search for lower electronic states, 2 runs (54 to 63 atoms): 105 to 115 s each on 16 vCPUs (AMD EPYC, Intel Xeon).", "optB88-vdW single point on a slab in our DFT code, with a search for lower electronic states, 2 runs (54 to 63 atoms): 50 to 92 s each on 16 vCPUs (Intel Xeon).", "RPBE single point on a slab in our DFT code, with a search for lower electronic states, 2 runs (54 to 63 atoms): 16 to 23 s each on 16 vCPUs (AMD EPYC, Intel Xeon).", "searches for saddles and their ends with a learned potential, and not DFT (63 atoms): 34 s on one shared H100.", "rev-vdW-DF2 force constants of an adsorbate by finite differences in our DFT code, 2 runs (63 atoms): 149 to 170 s each on 16 vCPUs (AMD EPYC)."]}